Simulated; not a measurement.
{"series": "Core levels of the products of the adsorption of compounds of Ru on Mo(110), with half a layer of O in threefold hollows (2×1)", "what_changes": "the ligands", "about": "These values are gathered from the members' own records, and the series may have further members that aren't given here. A pair of members is compared in the methods that have both. The methods disagree on it if two put it in opposite orders, each by more than any stated margin, and it's otherwise too close to tell if one is within that margin. Signs are counted likewise. A percentage is null where the mean size is within the margin. Agreement between methods doesn't show that they're right.", "quantities": [{"quantity": "Ru 3d5/2 binding energy from the Fermi level, in eV", "methods_and_checks": ["Plane-wave PAW DFT in VASP 6.6.1, as the difference of total energies with and without a core hole, corrected on a surface for the hole's periodic images. Each functional takes the same structure, which r²SCAN+rVV10 in our DFT code relaxed, mostly from a learned potential's proposal. Each element's binding energies are tied to one measured line, so the functionals' agreement on their size shows little, and it's their changes between members that test them. The runs have a frozen core, and on our test molecules r²SCAN's 2p shifts of Al, Si, P and S were on average 6 to 7% larger than all-electron PySCF's, by up to 0.6 eV, and some metals' were off by as large a share or more. A small shift whose initial- and final-state parts nearly cancel can be off by a larger one. A member with unlike atoms of an element gives the sort that its note names. Unless the quantity names an element, that atom can be of another element from one member to the next, as the one that binds comes first. Outside metals each face has its own zero, its vacuum level, so a change of binding energy between faces includes that of their potentials, and spectra wouldn't show it as it stands. Members can differ in their site and coverage, and their own records have the known errors."], "members": [{"member": "RuO4", "note": "3d5/2 of Ru in O4Ru, bonded to 4 O, and to 2 Mo of the surface; its sort is unchecked against measurements", "r²SCAN": 281.0, "RPBE": 280.85, "PBEsol": 280.83}, {"member": "Ru(chd)(CO)3", "note": "3d5/2 of Ru in C8H8O2Ru, bonded to 4 C, and to O and 3 Mo of the surface; its own record has a doubt; its sort is unchecked against measurements", "r²SCAN": 280.26, "RPBE": 280.21, "PBEsol": 280.15}, {"member": "Ru(dmbd)(CO)3", "note": "3d5/2 of Ru in C8H10O2Ru, bonded to 6 C, and to O and 2 Mo of the surface; its own record has a doubt; its sort is unchecked against measurements", "r²SCAN": 280.64, "RPBE": 280.59, "PBEsol": 280.55}, {"member": "Ru(C6H6)(chd)", "note": "3d5/2 of Ru in C6H8Ru, bonded to 4 C, and to O and 3 Mo of the surface; its sort is unchecked against measurements", "r²SCAN": 279.61, "RPBE": 279.62, "PBEsol": 279.6}], "agreement": {"margin": 0.1, "all methods": {"on_each_member's_sign": {"agree": 4, "disagree": 0}, "on_each_pair's_order": {"agree": 6, "disagree": 0}}, "RPBE against r²SCAN": {"on_each_member's_sign": {"agree": 4, "disagree": 0}, "on_each_pair's_order": {"agree": 6, "disagree": 0}, "mean_difference": -0.06, "mean_absolute_difference_as_percent_of_the_mean_size": 0.0, "mean_absolute_difference_in_changes_between_members_as_percent_of_their_mean_size": 10.5}, "PBEsol against r²SCAN": {"on_each_member's_sign": {"agree": 4, "disagree": 0}, "on_each_pair's_order": {"agree": 6, "disagree": 0}, "mean_difference": -0.095, "mean_absolute_difference_as_percent_of_the_mean_size": 0.0, "mean_absolute_difference_in_changes_between_members_as_percent_of_their_mean_size": 11.0}}}, {"quantity": "shift of the named atom's line from the free molecule's, in eV", "methods_and_checks": ["Plane-wave PAW DFT in VASP 6.6.1, as the difference of total energies with and without a core hole, corrected on a surface for the hole's periodic images. Each functional takes the same structure, which r²SCAN+rVV10 in our DFT code relaxed, mostly from a learned potential's proposal. Each element's binding energies are tied to one measured line, so the functionals' agreement on their size shows little, and it's their changes between members that test them. The runs have a frozen core, and on our test molecules r²SCAN's 2p shifts of Al, Si, P and S were on average 6 to 7% larger than all-electron PySCF's, by up to 0.6 eV, and some metals' were off by as large a share or more. A small shift whose initial- and final-state parts nearly cancel can be off by a larger one. A member with unlike atoms of an element gives the sort that its note names. Unless the quantity names an element, that atom can be of another element from one member to the next, as the one that binds comes first. Outside metals each face has its own zero, its vacuum level, so a change of binding energy between faces includes that of their potentials, and spectra wouldn't show it as it stands. Members can differ in their site and coverage, and their own records have the known errors."], "members": [{"member": "RuO4", "note": "3d5/2 of Ru in O4Ru, bonded to 4 O, and to 2 Mo of the surface; counted from free RuO4's Ru bonded to 4 O; its sort is unchecked against measurements", "r²SCAN": -9.56, "RPBE": -9.13, "PBEsol": -8.86}, {"member": "Ru(chd)(CO)3", "note": "3d5/2 of Ru in C8H8O2Ru, bonded to 4 C, and to O and 3 Mo of the surface; counted from free Ru(chd)(CO)3's Ru bonded to 7 C; its own record has a doubt; its sort is unchecked against measurements", "r²SCAN": -2.06, "RPBE": -2.11, "PBEsol": -1.93}, {"member": "Ru(dmbd)(CO)3", "note": "3d5/2 of Ru in C8H10O2Ru, bonded to 6 C, and to O and 2 Mo of the surface; counted from free Ru(dmbd)(CO)3's Ru bonded to 7 C; its own record has a doubt; its sort is unchecked against measurements", "r²SCAN": -1.67, "RPBE": -1.72, "PBEsol": -1.52}, {"member": "Ru(C6H6)(chd)", "note": "3d5/2 of Ru in C6H8Ru, bonded to 4 C, and to O and 3 Mo of the surface; counted from free Ru(C6H6)(chd)'s Ru bonded to 10 C; its sort is unchecked against measurements", "r²SCAN": -0.64, "RPBE": -0.77, "PBEsol": -0.58}], "agreement": {"margin": 0.1, "all methods": {"on_each_member's_sign": {"agree": 4, "disagree": 0}, "on_each_pair's_order": {"agree": 6, "disagree": 0}}, "RPBE against r²SCAN": {"on_each_member's_sign": {"agree": 4, "disagree": 0}, "on_each_pair's_order": {"agree": 6, "disagree": 0}, "mean_difference": 0.05, "mean_absolute_difference_as_percent_of_the_mean_size": 4.7, "mean_absolute_difference_in_changes_between_members_as_percent_of_their_mean_size": 6.2}, "PBEsol against r²SCAN": {"on_each_member's_sign": {"agree": 4, "disagree": 0}, "on_each_pair's_order": {"agree": 6, "disagree": 0}, "mean_difference": 0.26, "mean_absolute_difference_as_percent_of_the_mean_size": 7.5, "mean_absolute_difference_in_changes_between_members_as_percent_of_their_mean_size": 7.1}}}, {"quantity": "O 1s binding energy from the Fermi level, in eV", "methods_and_checks": ["Plane-wave PAW DFT in VASP 6.6.1, as the difference of total energies with and without a core hole, corrected on a surface for the hole's periodic images. Each functional takes the same structure, which r²SCAN+rVV10 in our DFT code relaxed, mostly from a learned potential's proposal. Each element's binding energies are tied to one measured line, so the functionals' agreement on their size shows little, and it's their changes between members that test them. The runs have a frozen core, and on our test molecules r²SCAN's 2p shifts of Al, Si, P and S were on average 6 to 7% larger than all-electron PySCF's, by up to 0.6 eV, and some metals' were off by as large a share or more. A small shift whose initial- and final-state parts nearly cancel can be off by a larger one. A member with unlike atoms of an element gives the sort that its note names. Unless the quantity names an element, that atom can be of another element from one member to the next, as the one that binds comes first. Outside metals each face has its own zero, its vacuum level, so a change of binding energy between faces includes that of their potentials, and spectra wouldn't show it as it stands. Members can differ in their site and coverage, and their own records have the known errors."], "members": [{"member": "RuO4", "note": "1s of O in O4Ru, bonded to Ru, and to 3 Mo of the surface; its sort is unchecked against measurements", "r²SCAN": 530.12, "RPBE": 530.24, "PBEsol": 530.47}, {"member": "Ru(chd)(CO)3", "note": "1s of O in C8H8O2Ru, bonded to C, and to 2 Mo of the surface; its own record has a doubt; its sort is unchecked against measurements", "r²SCAN": 531.71, "RPBE": 531.7, "PBEsol": 531.86}, {"member": "Ru(dmbd)(CO)3", "note": "1s of O in C8H10O2Ru, bonded to C, and to 2 Mo of the surface; its own record has a doubt; its sort is unchecked against measurements", "r²SCAN": 531.66, "RPBE": 531.65, "PBEsol": 531.82}], "agreement": {"margin": 0.1, "all methods": {"on_each_member's_sign": {"agree": 3, "disagree": 0}, "on_each_pair's_order": {"agree": 2, "disagree": 0, "too_close_to_tell": 1}}, "RPBE against r²SCAN": {"on_each_member's_sign": {"agree": 3, "disagree": 0}, "on_each_pair's_order": {"agree": 2, "disagree": 0, "too_close_to_tell": 1}, "mean_difference": 0.0333, "mean_absolute_difference_as_percent_of_the_mean_size": 0.0, "mean_absolute_difference_in_changes_between_members_as_percent_of_their_mean_size": 8.2}, "PBEsol against r²SCAN": {"on_each_member's_sign": {"agree": 3, "disagree": 0}, "on_each_pair's_order": {"agree": 2, "disagree": 0, "too_close_to_tell": 1}, "mean_difference": 0.22, "mean_absolute_difference_as_percent_of_the_mean_size": 0.0, "mean_absolute_difference_in_changes_between_members_as_percent_of_their_mean_size": 12.6}}}, {"quantity": "shift from the substrate's own line, of a surface atom that the species has changed, in eV", "methods_and_checks": ["Plane-wave PAW DFT in VASP 6.6.1, as the difference of total energies with and without a core hole, corrected on a surface for the hole's periodic images. Each functional takes the same structure, which r²SCAN+rVV10 in our DFT code relaxed, mostly from a learned potential's proposal. Each element's binding energies are tied to one measured line, so the functionals' agreement on their size shows little, and it's their changes between members that test them. The runs have a frozen core, and on our test molecules r²SCAN's 2p shifts of Al, Si, P and S were on average 6 to 7% larger than all-electron PySCF's, by up to 0.6 eV, and some metals' were off by as large a share or more. A small shift whose initial- and final-state parts nearly cancel can be off by a larger one. A member with unlike atoms of an element gives the sort that its note names. Unless the quantity names an element, that atom can be of another element from one member to the next, as the one that binds comes first. Outside metals each face has its own zero, its vacuum level, so a change of binding energy between faces includes that of their potentials, and spectra wouldn't show it as it stands. Members can differ in their site and coverage, and their own records have the known errors."], "members": [{"member": "RuO4", "note": "3d5/2 of surface Mo bonded to O and 10 Mo, and to O of the species; its sort is unchecked against measurements", "r²SCAN": 0.37, "RPBE": 0.29, "PBEsol": 0.28}, {"member": "Ru(chd)(CO)3", "note": "3d5/2 of surface Mo bonded to O and 10 Mo, and to C and Ru of the species; its own record has a doubt; its sort is unchecked against measurements", "r²SCAN": -0.08, "RPBE": -0.09, "PBEsol": -0.09}, {"member": "Ru(dmbd)(CO)3", "note": "3d5/2 of surface Mo bonded to O and 10 Mo, and to C and Ru of the species; its own record has a doubt; its sort is unchecked against measurements", "r²SCAN": 0.01, "RPBE": 0.0, "PBEsol": -0.01}, {"member": "Ru(C6H6)(chd)", "note": "3d5/2 of surface Mo bonded to O and 10 Mo, and to Ru of the species; its sort is unchecked against measurements", "r²SCAN": 0.2, "RPBE": 0.15, "PBEsol": 0.15}], "agreement": {"margin": 0.1, "all methods": {"on_each_member's_sign": {"agree": 2, "disagree": 0, "too_close_to_tell": 2}, "on_each_pair's_order": {"agree": 5, "disagree": 0, "too_close_to_tell": 1}}, "RPBE against r²SCAN": {"on_each_member's_sign": {"agree": 2, "disagree": 0, "too_close_to_tell": 2}, "on_each_pair's_order": {"agree": 5, "disagree": 0, "too_close_to_tell": 1}, "mean_difference": -0.0375, "mean_absolute_difference_as_percent_of_the_mean_size": 22.7, "mean_absolute_difference_in_changes_between_members_as_percent_of_their_mean_size": 16.2}, "PBEsol against r²SCAN": {"on_each_member's_sign": {"agree": 2, "disagree": 0, "too_close_to_tell": 2}, "on_each_pair's_order": {"agree": 5, "disagree": 0, "too_close_to_tell": 1}, "mean_difference": -0.0425, "mean_absolute_difference_as_percent_of_the_mean_size": 25.8, "mean_absolute_difference_in_changes_between_members_as_percent_of_their_mean_size": 17.5}}}, {"quantity": "C 1s binding energy from the Fermi level, in eV", "methods_and_checks": ["Plane-wave PAW DFT in VASP 6.6.1, as the difference of total energies with and without a core hole, corrected on a surface for the hole's periodic images. Each functional takes the same structure, which r²SCAN+rVV10 in our DFT code relaxed, mostly from a learned potential's proposal. Each element's binding energies are tied to one measured line, so the functionals' agreement on their size shows little, and it's their changes between members that test them. The runs have a frozen core, and on our test molecules r²SCAN's 2p shifts of Al, Si, P and S were on average 6 to 7% larger than all-electron PySCF's, by up to 0.6 eV, and some metals' were off by as large a share or more. A small shift whose initial- and final-state parts nearly cancel can be off by a larger one. A member with unlike atoms of an element gives the sort that its note names. Unless the quantity names an element, that atom can be of another element from one member to the next, as the one that binds comes first. Outside metals each face has its own zero, its vacuum level, so a change of binding energy between faces includes that of their potentials, and spectra wouldn't show it as it stands. Members can differ in their site and coverage, and their own records have the known errors."], "members": [{"member": "Ru(chd)(CO)3", "note": "1s of C in C8H8O2Ru, bonded to O and Ru, and to 3 Mo of the surface; its own record has a doubt; its sort is unchecked against measurements", "r²SCAN": 285.28, "RPBE": 285.25, "PBEsol": 285.46}, {"member": "Ru(dmbd)(CO)3", "note": "1s of C in C8H10O2Ru, bonded to O and Ru, and to 3 Mo of the surface; its own record has a doubt; its sort is unchecked against measurements", "r²SCAN": 284.97, "RPBE": 284.98, "PBEsol": 285.2}, {"member": "Ru(C6H6)(chd)", "note": "1s of C in C6H8Ru, bonded to H, 2 C and Ru; its sort is unchecked against measurements", "r²SCAN": 284.26, "RPBE": 284.29, "PBEsol": 284.37}], "agreement": {"margin": 0.1, "all methods": {"on_each_member's_sign": {"agree": 3, "disagree": 0}, "on_each_pair's_order": {"agree": 3, "disagree": 0}}, "RPBE against r²SCAN": {"on_each_member's_sign": {"agree": 3, "disagree": 0}, "on_each_pair's_order": {"agree": 3, "disagree": 0}, "mean_difference": 0.00333, "mean_absolute_difference_as_percent_of_the_mean_size": 0.0, "mean_absolute_difference_in_changes_between_members_as_percent_of_their_mean_size": 5.9}, "PBEsol against r²SCAN": {"on_each_member's_sign": {"agree": 3, "disagree": 0}, "on_each_pair's_order": {"agree": 3, "disagree": 0}, "mean_difference": 0.173, "mean_absolute_difference_as_percent_of_the_mean_size": 0.1, "mean_absolute_difference_in_changes_between_members_as_percent_of_their_mean_size": 11.8}}}]}